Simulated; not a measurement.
{"formula": "ScPdCuZn", "space_group": "F-43m", "property": "optical response and colour of a metal", "method": {"name": "r²SCAN", "program": "dft", "known_error": "In our tests on 21 metals, its reflectance near 633 nm missed the measured one by 4 percentage points in the median, but by 19 to 28 in copper, TiN and AuAl₂, and in an earlier test by 38 in VN."}, "notes": ["The spectrum is that of independent particles, without local fields or spin–orbit coupling. The free electrons' damping isn't calculated, but taken as 0.1 eV. The transitions between bands are smeared by 0.1 eV, and their lifetimes, which would smooth peaks and dips, are left out.", "A reflectance is a flat surface's at normal incidence, and the colour is that of its mirror reflection in daylight. They and ε are means over polarisations. The film is free-standing and has that mean ε, and the sunlight is AM1.5G. The sphere is far smaller than the wavelength, and a value for a range is a mean over photon energy. The dip is the lowest clear local minimum from 390 to 750 nm, and its place is only rough.", "r²SCAN puts the filled d bands of Cu too high, so any transitions from them begin too low, in a true metal by some tenths of an eV.", "The lowest plasmon is taken as the first energy at which ε₁ rises through zero with an ε₂ under 2, or under 5 if that zero is sharp. The strongest peak of energy loss can lie far higher."], "values": {"unscreened_plasma_energy_of_free_electrons_eV": 6.18, "lowest_plasmon_eV": 2.28, "interband_onset_eV": null, "width_of_clear_window_above_plasmon_eV": 0.0, "reflectance_percent": {"450 nm": 35, "550 nm": 30, "633 nm": 75, "650 nm": 78}, "permittivity_at_633_nm": {"ε1": -7.2, "ε2": 3.7}, "dip_in_reflectance": {"wavelength_nm": 530, "reflectance_percent": 20}, "interband_ε2": {"0.5 eV": 100, "0.75 eV": 50, "1 eV": 27, "1.25 eV": 12, "1.5 eV": 6.2, "2 eV": 3.0, "3 eV": 8.6, "5 eV": 8.5}, "plasmonic_quality_−ε1/ε2_at_633_nm": 2.0, "colour_CIELAB": {"L*": 71, "a*": 34, "b*": 9, "C*": 35}, "sunlight_absorbed_by_an_opaque_piece_percent": 31, "daylight_through_a_10_nm_film_percent": 66, "absorption_of_a_small_sphere_in_water_um2_per_um3": {"400 to 700 nm": 29, "700 to 1350 nm": 2.8}, "mean_interband_ε2_from_800_to_2500_nm": 35}, "structure": {"cell": {"a": 6.243}, "sites": [["Sc", "4a", 0, 0, 0], ["Pd", "4c", 0.25, 0.25, 0.25], ["Cu", "4d", 0.75, 0.75, 0.75], ["Zn", "4b", 0.5, 0.5, 0.5]], "relaxed_in": "r²SCAN", "starting_structure": "a calculated one from the Open Quantum Materials Database"}, "ground_state": {"method": "r²SCAN", "program": "dft", "energy_above_hull_meV_per_atom": 58, "magnetic_order": "none"}, "notes_on_the_results": {"notes": ["With the transitions between bands, the lowest plasmon lies at 2.28 eV, where the mean ε₁ rises through zero and ε₂, with the free electrons' part, is 3.2. With such a loss a zero counts only if its width is under a fifth of its energy, and this one's width is 0.26 eV, which depends on the assumed damping.", "Up to 8 eV, the mean ε₂ of the transitions between bands has local peaks of 98 at 0.5 eV and 12 at 4.0 eV. It is already over 1 at 0.3 eV, the lowest energy that is looked at, so no onset is given. It is over 1 at the plasmon, so no clear window, in which it would stay under 1, opens there.", "Between 0.5 and 5 eV, a small sphere of it in water absorbs with its most prominent peak at 2.14 eV, where its cross-section for each volume is 74 μm² per μm³ and ε is −3.3 + 3.1i. The sphere's plasmon needs ε₁ near −3.5 and a small ε₂."]}, "run_times": {"this_property": ["r²SCAN single point with independent-particle optics (4 atoms, 1,024 k-points, 61 bands, k·p interpolation between the k-points): 26 s on 4 vCPUs (AMD EPYC)."]}}